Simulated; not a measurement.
{"formula": "Rb2Se2", "space_group": "P-62m", "property": "point defect", "of": {"defect": "Se vacancy", "site": ["Se", "2e", 0, 0, 0.3045]}, "method": {"name": "r²SCAN+rVV10 supercell at one k-point, searched from several starting structures in PBEsol, corrected for its size, and set against HSE06's band edges", "program": "VASP 6.6.1, with our DFT code for the band edges and the permittivity, and pydefect 0.10.1 for the correction", "known_error": "Seven anion vacancies' levels were 0.6 eV from measured ones on average; formation energies were 0.5 eV off for Schottky and Frenkel pairs, nearly all in halides, and a like calculation of neutral oxygen vacancies was 0.8 eV off."}, "notes": ["Only the nearest neighbours are listed, so longer bonds may be left out.", "The remaining notes are on the crystal's structure and ground state.", "A real form can lie above another if it is made at high pressure or temperature. DFT can also misrank two forms, as r²SCAN puts rutile above anatase, and hcp Co above bcc.", "The gap in r²SCAN+rVV10 is typically 20 to 30% too narrow, by our tests."], "values": {"host_band_gap_eV": 1.87, "stable_charges": [0], "transition_levels": [], "formation_energy_with_fermi_level_at_valence_band_top_eV": {"0": 0.3}, "formation_energy_with_fermi_level_in_mid_gap_eV": 0.3, "growth_for_these_energies": {"favours_the_defect": "most", "chemical_potentials_from_elements_at_0_K_eV": {"Se": -0.57}, "in_equilibrium_with": ["solid Rb₅Se₃ (structure by analogy)"]}, "opposite_growth": {"chemical_potentials_from_elements_at_0_K_eV": {"Se": -0.42}, "in_equilibrium_with": ["solid Rb₂Se₃ from the Materials Project"], "adds_to_formation_energy_eV": 0.15}}, "structure": {"cell": {"a": 9.272, "c": 6.145}, "sites": [["Rb", "3f", 0.3134, 0, 0], ["Rb", "3g", 0.6479, 0, 0.5], ["Se", "2e", 0, 0, 0.3045], ["Se", "4h", "1/3", "2/3", 0.1969]], "relaxed_in": "r²SCAN+rVV10", "starting_structure": "a calculated one from the Materials Project"}, "ground_state": {"method": "r²SCAN+rVV10", "program": "our DFT code", "energy_above_hull_meV_per_atom": 14, "magnetic_order": "none"}, "notes_on_the_results": {"notes": ["Charges from +2 to −2 were calculated, in a supercell of 48 atoms whose images lie 11.1 Å apart. There, at one mean-value k-point, away from Γ, VASP relaxed eight defect structures with PBEsol, and then, with r²SCAN+rVV10, the best at each charge that the defect held. A relaxation stops, often at its first step in the second functional, once it is predicted to gain under 4 meV more in the first or 8 meV in the second, and that gain is counted. One that runs out of steps may have up to 50 meV left. The size correction (after Kumagai and Oba) uses a static permittivity of 4.7 to 6.8 by axis. Of two sites it is on the one that is lowest at a charge of 0, by 0.18 eV in PBEsol. Its other charges were started only there, and on another site its levels may differ.", "Aligned by the mean electrostatic potential, HSE06's valence-band top lies 0.35 eV below r²SCAN+rVV10's, and its conduction-band bottom 0.36 eV above r²SCAN+rVV10's, whose gap is 1.17 eV with the supercell's settings. Unless it is said below, a deep level stays put while those edges move, so its depth changes by that edge's shift.", "The defect is neutral at every Fermi level, with no level in the gap.", "At a charge of 0, one Se atom nearby moves 1.1 Å, to lie between two empty sites, and then has 9 Rb at 3.42 to 4.10 Å.", "The remaining notes are on the crystal's structure and ground state.", "The crystal lies 14 meV per atom above another structure of this formula, one built by analogy with a form of RbTe, in space group Pbam."]}, "run_times": {"this_property": ["Our DFT code, r²SCAN single point, 2 runs (12 atoms): 17 s (36 k-points) and 27 s (96 k-points) on 4 vCPUs (AMD EPYC).", "Our DFT code, r²SCAN single point with band energies (12 atoms, 36 k-points, bands at 44 k-points): 20 s on 16 vCPUs (AMD EPYC).", "Our DFT code, r²SCAN single point with band energies, 2 runs (12 atoms, 36 k-points): 22 s (bands at 6 k-points) and 25 s (bands at 12 k-points) on 4 vCPUs (AMD EPYC).", "Our DFT code, HSE06 single point with band energies (12 atoms, 45 k-points, bands at 1 k-point): 81 s on 16 vCPUs (AMD EPYC).", "Our DFT code, r²SCAN single point with band energies (12 atoms, 80 k-points, bands at 4 k-points): 17 s on 4 vCPUs (AMD EPYC).", "Our DFT code, r²SCAN DFPT Γ-point phonons, permittivity and Born charges with their ground state (12 atoms, 45 k-points, further k-points of its own for the field's response): 79 s on 16 vCPUs (AMD EPYC).", "pydefect, finite-size charge corrections, 6 runs: 2 to 3 s each on 4 vCPUs, summing to 13 s.", "Its runs, timed or not, include those on the perfect crystal, and any on an element, but not those behind its hull of competing phases."]}}